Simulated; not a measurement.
{"material": "amorphous Mg₀.₇Si₀.₃O₁.₃ on GaN", "family": "amorphous insulators on GaN and silicon carbide", "design": {"channel": "GaN", "host": "Mg", "guest": "Si", "share": 0.3, "nitrogen": 0}, "what": "one periodic stack of amorphous Mg₀.₇Si₀.₃O₁.₃ and GaN(0001), with two interfaces", "formula": "Ga120Mg40H18N120O83Si17", "method": "Quenched from the melt with the learned potential PET-MAD, and partly relaxed in r²SCAN with the channel's inner planes held. The barriers use this stack's line-up, HSE06 edges for the channel, and dielectric-dependent PBE0 edges for the vibrating glass. The channel is two mirrored halves, whose backs are capped with hydrogen and face each other across a gap.", "check_against_measurements": {"summary": "Barriers for holes were compared with 18 photoemission values from three groups, mostly of simple oxides on GaN. A change of insulator within one group's values was 0.63 eV off, against 1.03 eV for predicting no change, but among the metal oxides alone it was hardly better than predicting no change. Barriers for electrons failed the same check (1.6 eV off, no better than no change), and oxynitrides, the interface's own dipole and the other properties are unchecked.", "properties": {"barrier for holes": {"bar": "missed, with an error in a change of 0.63 eV, where 0.5 was allowed and predicting no change gives 1.03", "least_change_taken_as_resolved": "0.65 eV"}}, "failed": {"barrier for electrons": "an error in a change of 1.63 eV, against a bar of 0.50 and 1.60 for predicting no change"}}, "known_limit": "Against 12 measured cases on GaN and SiC, ten of this method's conduction edges were within about 0.8 eV, as often high as low. MgO's was about 3 eV too low, and that of an oxide of Al and Ti 1.5 eV too high. So a change in the barrier for electrons between insulators was no better than predicting none.", "caveats": ["By our own rule, a cell is partly crystallised if its cations' strongest Bragg peak is over half a perfect crystal's. Glassy ones have 0.15 to 0.4 of it, and some lie between.", "The hybrid's gaps of these glasses can miss those of real films by about 2 eV either way. Silica's is 9.9 eV against a measured 8.9 (Afanas'ev and Stesmans, 2000), and MgO's barriers on GaN are 2.3 eV for holes and 0.1 for electrons, against a measured 1.2 and 2.8 (Supardan and colleagues, 2019)."], "why_null": "On GaN, this method put the conduction edge about 3 eV too low for MgO, and 1.5 eV too high for an oxide of Al and Ti, so it gives no barrier for electrons for insulators like those.", "against_photoemission": "This very pair wasn't compared. In the check's MgO on GaN, the insulator's conduction edge over the channel's valence edge is 2.91 eV below one group's measured value, and the barrier for holes is 1.12 eV above one group's measured value. This design may miss by another amount.", "quench_ps": 13.8, "partly_crystallised": false, "strongest_bragg_peak_of_the_cations": 0.207, "barriers_ev": {"electrons": null, "holes": 2.335}, "r2scan_gap_at_one_k_point_ev": 2.362, "largest_force_left_ev_angstrom": 0.12, "structure_from_learned_potential": {"lattice_angstrom": [[9.567, 5.524, 0.0], [-9.567, 5.524, 0.0], [0.0, 0.0, 46.915]], "sites_fractional": [["Ga", 0.0076, 0.5053, 0.5973], ["Ga", 0.1671, 0.8341, 0.5951], ["Ga", 0.9997, 0.9993, 0.5974], ["Ga", 0.164, 0.3301, 0.5994], ["Ga", 0.3312, 0.6666, 0.597], ["Ga", 0.3377, 0.1709, 0.5958], ["Ga", 0.4994, 0.5, 0.5995], ["Ga", 0.666, 0.8322, 0.5986], ["Ga", 0.5043, 0.0026, 0.5975], ["Ga", 0.6695, 0.3344, 0.5978], ["Ga", 0.8333, 0.6661, 0.5997], ["Ga", 0.8304, 0.1703, 0.6004], ["N", 0.1703, 0.6702, 0.5827], ["N", 0.3349, 0.0008, 0.5837], ["N", 0.1658, 0.1658, 0.584], ["N", 0.3322, 0.4993, 0.5853], ["N", 0.4996, 0.8317, 0.5845], ["N", 0.5042, 0.3388, 0.5839], ["N", 0.6668, 0.6655, 0.5852], ["N", 0.8331, 0.0019, 0.5853], ["N", 0.6676, 0.1685, 0.5836], ["N", 0.838, 0.5032, 0.5848], ["N", 0.9983, 0.8324, 0.5843], ["N", 0.9999, 0.334, 0.5854], ["Ga", 0.1671, 0.6666, 0.5417], ["Ga", 0.3342, 0.0003, 0.5423], ["Ga", 0.1663, 0.1667, 0.5426], ["Ga", 0.3334, 0.4995, 0.5432], ["Ga", 0.5002, 0.8331, 0.5428], ["Ga", 0.5013, 0.3348, 0.5426], ["Ga", 0.6667, 0.6663, 0.5434], ["Ga", 0.8331, 0.0007, 0.5434], ["Ga", 0.6674, 0.1672, 0.5426], ["Ga", 0.8339, 0.5006, 0.5431], ["Ga", 0.9989, 0.8328, 0.5426], ["Ga", 0.9997, 0.3327, 0.5434], ["N", 0.0, 0.5, 0.529], ["N", 0.1667, 0.8333, 0.529], ["N", 0.0, 0.0, 0.529], ["N", 0.1667, 0.3333, 0.529], ["N", 0.3333, 0.6667, 0.529], ["N", 0.3333, 0.1667, 0.529], ["N", 0.5, 0.5, 0.529], ["N", 0.6667, 0.8333, 0.529], ["N", 0.5, 0.0, 0.529], ["N", 0.6667, 0.3333, 0.529], ["N", 0.8333, 0.6667, 0.529], ["N", 0.8333, 0.1667, 0.529], ["Ga", 0.0, 0.5, 0.4873], ["Ga", 0.1667, 0.8333, 0.4873], ["Ga", 0.0, 0.0, 0.4873], ["Ga", 0.1667, 0.3333, 0.4873], ["Ga", 0.3333, 0.6667, 0.4873], ["Ga", 0.3333, 0.1667, 0.4873], ["Ga", 0.5, 0.5, 0.4873], ["Ga", 0.6667, 0.8333, 0.4873], ["Ga", 0.5, 0.0, 0.4873], ["Ga", 0.6667, 0.3333, 0.4873], ["Ga", 0.8333, 0.6667, 0.4873], ["Ga", 0.8333, 0.1667, 0.4873], ["N", 0.1667, 0.6667, 0.4737], ["N", 0.3333, 1.0, 0.4737], ["N", 0.1667, 0.1667, 0.4737], ["N", 0.3333, 0.5, 0.4737], ["N", 0.5, 0.8333, 0.4737], ["N", 0.5, 0.3333, 0.4737], ["N", 0.6667, 0.6667, 0.4737], ["N", 0.8333, 1.0, 0.4737], ["N", 0.6667, 0.1667, 0.4737], ["N", 0.8333, 0.5, 0.4737], ["N", 0.0, 0.8333, 0.4737], ["N", 1.0, 0.3333, 0.4737], ["Ga", 0.1667, 0.6667, 0.432], ["Ga", 0.3333, 1.0, 0.432], ["Ga", 0.1667, 0.1667, 0.432], ["Ga", 0.3333, 0.5, 0.432], ["Ga", 0.5, 0.8333, 0.432], ["Ga", 0.5, 0.3333, 0.432], ["Ga", 0.6667, 0.6667, 0.432], ["Ga", 0.8333, 1.0, 0.432], ["Ga", 0.6667, 0.1667, 0.432], ["Ga", 0.8333, 0.5, 0.432], ["Ga", 0.0, 0.8333, 0.432], ["Ga", 1.0, 0.3333, 0.432], ["N", 0.0, 0.5, 0.4183], ["N", 0.1667, 0.8333, 0.4183], ["N", 0.0, 0.0, 0.4183], ["N", 0.1667, 0.3333, 0.4183], ["N", 0.3333, 0.6667, 0.4183], ["N", 0.3333, 0.1667, 0.4183], ["N", 0.5, 0.5, 0.4183], ["N", 0.6667, 0.8333, 0.4183], ["N", 0.5, 0.0, 0.4183], ["N", 0.6667, 0.3333, 0.4183], ["N", 0.8333, 0.6667, 0.4183], ["N", 0.8333, 0.1667, 0.4183], ["Ga", 0.0, 0.5, 0.3766], ["Ga", 0.1667, 0.8333, 0.3766], ["Ga", 0.0, 0.0, 0.3766], ["Ga", 0.1667, 0.3333, 0.3766], ["Ga", 0.3333, 0.6667, 0.3766], ["Ga", 0.3333, 0.1667, 0.3766], ["Ga", 0.5, 0.5, 0.3766], ["Ga", 0.6667, 0.8333, 0.3766], ["Ga", 0.5, 0.0, 0.3766], ["Ga", 0.6667, 0.3333, 0.3766], ["Ga", 0.8333, 0.6667, 0.3766], ["Ga", 0.8333, 0.1667, 0.3766], ["N", 0.1667, 0.6667, 0.363], ["N", 0.3333, 1.0, 0.363], ["N", 0.1667, 0.1667, 0.363], ["N", 0.3333, 0.5, 0.363], ["N", 0.5, 0.8333, 0.363], ["N", 0.5, 0.3333, 0.363], ["N", 0.6667, 0.6667, 0.363], ["N", 0.8333, 1.0, 0.363], ["N", 0.6667, 0.1667, 0.363], ["N", 0.8333, 0.5, 0.363], ["N", 0.0, 0.8333, 0.363], ["N", 1.0, 0.3333, 0.363], ["H", 0.3333, 1.0, 0.3412], ["H", 0.1667, 0.1667, 0.3412], ["H", 0.3333, 0.5, 0.3412], ["H", 0.5, 0.8333, 0.3412], ["H", 0.6667, 0.6667, 0.3412], ["H", 0.6667, 0.1667, 0.3412], ["H", 0.8333, 0.5, 0.3412], ["H", 0.0, 0.8333, 0.3412], ["H", 1.0, 0.3333, 0.3412], ["Ga", 0.0012, 0.5049, 0.9999], ["Ga", 0.1654, 0.8336, 0.0025], ["Ga", 0.0045, 0.009, 0.9995], ["Ga", 0.166, 0.3355, 0.9999], ["Ga", 0.3329, 0.6688, 0.0015], ["Ga", 0.3346, 0.1665, 0.9988], ["Ga", 0.5015, 0.5015, 0.9958], ["Ga", 0.6619, 0.8307, 0.999], ["Ga", 0.4974, 0.9991, 0.0035], ["Ga", 0.6665, 0.3333, 0.0013], ["Ga", 0.8353, 0.6691, 0.0], ["Ga", 0.8275, 0.1653, 0.0006], ["N", 0.164, 0.6667, 0.0153], ["N", 0.3303, 0.9998, 0.0148], ["N", 0.1703, 0.1716, 0.0135], ["N", 0.3354, 0.4988, 0.0129], ["N", 0.5012, 0.8344, 0.0149], ["N", 0.5005, 0.3359, 0.0128], ["N", 0.6667, 0.6657, 0.0125], ["N", 0.8319, 1.0, 0.0127], ["N", 0.6658, 0.1682, 0.0154], ["N", 0.8333, 0.5013, 0.0133], ["N", 0.9984, 0.8389, 0.0135], ["N", 0.9964, 0.3344, 0.0125], ["Ga", 0.1665, 0.6664, 0.0561], ["Ga", 0.3327, 0.0005, 0.056], ["Ga", 0.1676, 0.1673, 0.0551], ["Ga", 0.3345, 0.4993, 0.0547], ["Ga", 0.5005, 0.8331, 0.0559], ["Ga", 0.4996, 0.3341, 0.0546], ["Ga", 0.6659, 0.6658, 0.0545], ["Ga", 0.8329, 0.9994, 0.0548], ["Ga", 0.667, 0.1672, 0.0563], ["Ga", 0.8336, 0.5002, 0.0553], ["Ga", 0.9994, 0.8343, 0.0554], ["Ga", 0.9997, 0.3336, 0.055], ["N", 0.0, 0.5, 0.069], ["N", 0.1667, 0.8333, 0.069], ["N", 0.0, 0.0, 0.069], ["N", 0.1667, 0.3333, 0.069], ["N", 0.3333, 0.6667, 0.069], ["N", 0.3333, 0.1667, 0.069], ["N", 0.5, 0.5, 0.069], ["N", 0.6667, 0.8333, 0.069], ["N", 0.5, 0.0, 0.069], ["N", 0.6667, 0.3333, 0.069], ["N", 0.8333, 0.6667, 0.069], ["N", 0.8333, 0.1667, 0.069], ["Ga", 0.0, 0.5, 0.1107], ["Ga", 0.1667, 0.8333, 0.1107], ["Ga", 0.0, 0.0, 0.1107], ["Ga", 0.1667, 0.3333, 0.1107], ["Ga", 0.3333, 0.6667, 0.1107], ["Ga", 0.3333, 0.1667, 0.1107], ["Ga", 0.5, 0.5, 0.1107], ["Ga", 0.6667, 0.8333, 0.1107], ["Ga", 0.5, 0.0, 0.1107], ["Ga", 0.6667, 0.3333, 0.1107], ["Ga", 0.8333, 0.6667, 0.1107], ["Ga", 0.8333, 0.1667, 0.1107], ["N", 0.1667, 0.6667, 0.1244], ["N", 0.3333, 1.0, 0.1244], ["N", 0.1667, 0.1667, 0.1244], ["N", 0.3333, 0.5, 0.1244], ["N", 0.5, 0.8333, 0.1244], ["N", 0.5, 0.3333, 0.1244], ["N", 0.6667, 0.6667, 0.1244], ["N", 0.8333, 1.0, 0.1244], ["N", 0.6667, 0.1667, 0.1244], ["N", 0.8333, 0.5, 0.1244], ["N", 0.0, 0.8333, 0.1244], ["N", 1.0, 0.3333, 0.1244], ["Ga", 0.1667, 0.6667, 0.1661], ["Ga", 0.3333, 1.0, 0.1661], ["Ga", 0.1667, 0.1667, 0.1661], ["Ga", 0.3333, 0.5, 0.1661], ["Ga", 0.5, 0.8333, 0.1661], ["Ga", 0.5, 0.3333, 0.1661], ["Ga", 0.6667, 0.6667, 0.1661], ["Ga", 0.8333, 1.0, 0.1661], ["Ga", 0.6667, 0.1667, 0.1661], ["Ga", 0.8333, 0.5, 0.1661], ["Ga", 0.0, 0.8333, 0.1661], ["Ga", 1.0, 0.3333, 0.1661], ["N", 0.0, 0.5, 0.1797], ["N", 0.1667, 0.8333, 0.1797], ["N", 0.0, 0.0, 0.1797], ["N", 0.1667, 0.3333, 0.1797], ["N", 0.3333, 0.6667, 0.1797], ["N", 0.3333, 0.1667, 0.1797], ["N", 0.5, 0.5, 0.1797], ["N", 0.6667, 0.8333, 0.1797], ["N", 0.5, 0.0, 0.1797], ["N", 0.6667, 0.3333, 0.1797], ["N", 0.8333, 0.6667, 0.1797], ["N", 0.8333, 0.1667, 0.1797], ["Ga", 0.0, 0.5, 0.2214], ["Ga", 0.1667, 0.8333, 0.2214], ["Ga", 0.0, 0.0, 0.2214], ["Ga", 0.1667, 0.3333, 0.2214], ["Ga", 0.3333, 0.6667, 0.2214], ["Ga", 0.3333, 0.1667, 0.2214], ["Ga", 0.5, 0.5, 0.2214], ["Ga", 0.6667, 0.8333, 0.2214], ["Ga", 0.5, 0.0, 0.2214], ["Ga", 0.6667, 0.3333, 0.2214], ["Ga", 0.8333, 0.6667, 0.2214], ["Ga", 0.8333, 0.1667, 0.2214], ["N", 0.1667, 0.6667, 0.2351], ["N", 0.3333, 1.0, 0.2351], ["N", 0.1667, 0.1667, 0.2351], ["N", 0.3333, 0.5, 0.2351], ["N", 0.5, 0.8333, 0.2351], ["N", 0.5, 0.3333, 0.2351], ["N", 0.6667, 0.6667, 0.2351], ["N", 0.8333, 1.0, 0.2351], ["N", 0.6667, 0.1667, 0.2351], ["N", 0.8333, 0.5, 0.2351], ["N", 0.0, 0.8333, 0.2351], ["N", 1.0, 0.3333, 0.2351], ["H", 0.3333, 1.0, 0.2568], ["H", 0.1667, 0.1667, 0.2568], ["H", 0.3333, 0.5, 0.2568], ["H", 0.5, 0.8333, 0.2568], ["H", 0.6667, 0.6667, 0.2568], ["H", 0.6667, 0.1667, 0.2568], ["H", 0.8333, 0.5, 0.2568], ["H", 0.0, 0.8333, 0.2568], ["H", 1.0, 0.3333, 0.2568], ["O", 0.6466, 0.5837, 0.8581], ["Mg", 0.2035, 0.6624, 0.7627], ["Si", 0.2837, 0.4051, 0.7793], ["Si", 0.2657, 0.3358, 0.7171], ["O", 0.8295, 0.9559, 0.6912], ["O", 0.6617, 0.8265, 0.638], ["Mg", 0.6598, 0.6543, 0.6597], ["Mg", 0.5377, 0.1789, 0.7518], ["O", 0.7368, 0.8479, 0.8593], ["O", 0.5284, 0.5004, 0.9564], ["O", 0.0173, 0.0811, 0.8669], ["O", 0.6778, 0.8288, 0.7877], ["O", 0.3024, 0.8052, 0.6764], ["O", 0.6805, 0.3404, 0.6366], ["O", 0.162, 0.665, 0.8626], ["Si", 0.0144, 0.6841, 0.9482], ["Mg", 0.6664, 0.1707, 0.6631], ["O", 0.2283, 0.9874, 0.9035], ["O", 0.3438, 0.1575, 0.9604], ["Mg", 0.5041, 0.3187, 0.9436], ["O", 0.5036, 0.2674, 0.7857], ["Mg", 0.4804, 0.8619, 0.8369], ["Si", 0.6321, 0.3453, 0.8093], ["O", 0.0406, 0.6489, 0.6789], ["Mg", 0.0219, 0.8697, 0.9014], ["O", 0.3815, 0.7484, 0.7417], ["O", 0.0292, 0.598, 0.7854], ["O", 0.2156, 0.2472, 0.9169], ["O", 0.599, 0.1398, 0.9165], ["O", 0.0182, 0.5443, 0.9598], ["O", 0.6368, 0.3731, 0.7375], ["O", 0.1816, 0.4691, 0.7781], ["O", 0.9744, 0.8176, 0.7001], ["O", 0.9756, 0.9847, 0.8143], ["O", 0.9142, 0.9405, 0.7539], ["Mg", 0.7791, 0.9258, 0.8217], ["O", 0.6687, 0.5049, 0.6857], ["Mg", 0.1775, 0.1543, 0.6509], ["Si", 0.0165, 0.7041, 0.71], ["Si", 0.6681, 0.8845, 0.7014], ["O", 0.4916, 0.4981, 0.6398], ["Mg", 0.8684, 0.5988, 0.768], ["Si", 0.6415, 0.1522, 0.9506], ["Mg", 0.8529, 0.4927, 0.6558], ["O", 0.0494, 0.4202, 0.8867], ["Si", 0.0604, 0.9977, 0.8439], ["O", 0.209, 0.0436, 0.683], ["O", 0.2968, 0.3899, 0.8663], ["Si", 0.3565, 0.1342, 0.7002], ["Mg", 0.0101, 0.1031, 0.7795], ["O", 0.7751, 0.1378, 0.9611], ["Si", 0.7312, 0.4401, 0.7089], ["O", 0.5028, 0.9978, 0.6362], ["O", 0.0123, 0.0583, 0.9609], ["O", 0.1199, 0.2014, 0.7245], ["Mg", 0.642, 0.4058, 0.8746], ["O", 0.1468, 0.8251, 0.9629], ["Si", 0.7202, 0.1283, 0.7958], ["Mg", 0.0992, 0.2703, 0.884], ["Mg", 0.1737, 0.5188, 0.9424], ["Mg", 0.842, 0.988, 0.8889], ["O", 0.4266, 0.4732, 0.7983], ["O", 0.7276, 0.5091, 0.8008], ["O", 0.1346, 0.3344, 0.9601], ["Mg", 0.165, 0.657, 0.8191], ["O", 0.3725, 0.059, 0.7285], ["Si", 0.0095, 0.5026, 0.8639], ["Mg", 0.3057, 0.1756, 0.8874], ["Mg", 0.8436, 0.6558, 0.8458], ["O", 0.3733, 0.29, 0.7034], ["Mg", 0.4231, 0.6287, 0.7191], ["Mg", 0.4002, 0.4524, 0.9111], ["Mg", 0.5232, 0.3416, 0.6566], ["O", 0.483, 0.1619, 0.679], ["O", 0.3063, 0.6598, 0.6385], ["O", 0.4698, 0.6793, 0.855], ["Mg", 0.3131, 0.9811, 0.9421], ["O", 0.4922, 0.3362, 0.902], ["Mg", 0.5095, 0.8499, 0.7738], ["O", 0.4632, 0.9599, 0.8695], ["Mg", 0.2716, 0.5574, 0.8745], ["Mg", 0.569, 0.4731, 0.7668], ["Mg", 0.7126, 0.6955, 0.9384], ["Mg", 0.8335, 0.0026, 0.6506], ["Mg", 0.3142, 0.4897, 0.6548], ["O", 0.3956, 0.869, 0.9189], ["O", 0.858, 0.8635, 0.9165], ["O", 0.3518, 0.7765, 0.8034], ["O", 0.2822, 0.4636, 0.6971], ["Si", 0.7534, 0.8177, 0.759], ["O", 0.1431, 0.7522, 0.7318], ["Si", 0.5339, 0.9817, 0.9008], ["O", 0.0345, 0.4566, 0.8325], ["O", 0.6568, 0.8446, 0.7355], ["O", 0.0385, 0.7064, 0.9145], ["O", 0.1673, 0.8261, 0.636], ["Si", 0.0859, 0.1954, 0.9395], ["O", 0.8131, 0.1567, 0.639], ["O", 0.606, 0.0642, 0.7701], ["Mg", 0.808, 0.9879, 0.9418], ["O", 0.3602, 0.433, 0.7462], ["O", 0.8603, 0.5037, 0.865], ["Si", 0.1731, 0.6919, 0.6536], ["O", 0.8361, 0.6686, 0.6396], ["O", 0.5009, 0.023, 0.9645], ["O", 0.5401, 0.3193, 0.838], ["O", 0.5602, 0.7246, 0.6882], ["O", 0.7357, 0.2796, 0.8062], ["O", 0.0013, 0.9933, 0.638], ["O", 0.6618, 0.303, 0.961], ["O", 0.2304, 0.0862, 0.842], ["O", 0.5985, 0.9749, 0.6911], ["Mg", 0.4636, 0.7373, 0.9347], ["O", 0.002, 0.8374, 0.8562], ["Si", 0.6131, 0.7038, 0.8723], ["Mg", 0.0017, 0.8311, 0.6575], ["O", 0.2065, 0.2401, 0.7873], ["O", 0.0406, 0.5477, 0.6359], ["Mg", 0.9843, 0.395, 0.7944], ["O", 0.5805, 0.6584, 0.9053], ["O", 0.8802, 0.5681, 0.7249], ["O", 0.9565, 0.1572, 0.9174], ["O", 0.6545, 0.8173, 0.9598], ["O", 0.3232, 0.6666, 0.9642], ["O", 0.3128, 0.5675, 0.9136], ["Mg", 0.3442, 0.0043, 0.6521], ["Mg", 0.3411, 0.2121, 0.8124], ["Mg", 0.998, 0.9957, 0.7148], ["O", 0.6603, 0.951, 0.9057], ["O", 0.6654, 0.0165, 0.8216], ["O", 0.8835, 0.1832, 0.7872], ["Mg", 0.4909, 0.837, 0.6574], ["O", 0.1749, 0.3187, 0.6382], ["O", 0.7303, 0.6621, 0.7562], ["Mg", 0.4514, 0.4903, 0.8398], ["Mg", 0.2463, 0.8291, 0.8895], ["Mg", 0.3387, 0.8655, 0.7166], ["O", 0.8648, 0.6696, 0.9598], ["O", 0.3473, 0.1736, 0.6346], ["O", 0.7788, 0.3492, 0.69]]}, "structure_after_r2scan": {"lattice_angstrom": [[9.567, 5.524, 0.0], [-9.567, 5.524, 0.0], [0.0, 0.0, 46.915]], "sites_fractional": [["Ga", 0.0076, 0.5031, 0.5973], ["Ga", 0.1675, 0.832, 0.595], ["Ga", 0.0005, 0.9974, 0.5974], ["Ga", 0.1644, 0.3278, 0.5993], ["Ga", 0.3312, 0.6645, 0.5968], ["Ga", 0.3382, 0.1693, 0.5957], ["Ga", 0.4999, 0.4982, 0.5993], ["Ga", 0.666, 0.8299, 0.5985], ["Ga", 0.5045, 0.0004, 0.5972], ["Ga", 0.67, 0.3324, 0.5976], ["Ga", 0.8336, 0.6645, 0.5996], ["Ga", 0.8307, 0.1679, 0.6003], ["N", 0.1701, 0.6681, 0.5826], ["N", 0.3351, 0.9991, 0.5837], ["N", 0.1663, 0.1639, 0.5839], ["N", 0.3325, 0.4975, 0.5852], ["N", 0.4998, 0.8296, 0.5843], ["N", 0.5047, 0.337, 0.5839], ["N", 0.6673, 0.6638, 0.5851], ["N", 0.8337, 0.9997, 0.5853], ["N", 0.6681, 0.1665, 0.5835], ["N", 0.8385, 0.5016, 0.5848], ["N", 0.9991, 0.8306, 0.5844], ["N", 0.0004, 0.3322, 0.5854], ["Ga", 0.1671, 0.6664, 0.5417], ["Ga", 0.3342, 0.0002, 0.5423], ["Ga", 0.1662, 0.1665, 0.5426], ["Ga", 0.3333, 0.4992, 0.5432], ["Ga", 0.5002, 0.8329, 0.5428], ["Ga", 0.5014, 0.3347, 0.5426], ["Ga", 0.6667, 0.6661, 0.5433], ["Ga", 0.8331, 0.0005, 0.5434], ["Ga", 0.6674, 0.1669, 0.5426], ["Ga", 0.834, 0.5006, 0.5432], ["Ga", 0.9989, 0.8327, 0.5426], ["Ga", 0.9997, 0.3325, 0.5434], ["N", 0.0, 0.5, 0.529], ["N", 0.1667, 0.8333, 0.529], ["N", 0.0, 0.0, 0.529], ["N", 0.1667, 0.3333, 0.529], ["N", 0.3333, 0.6667, 0.529], ["N", 0.3333, 0.1667, 0.529], ["N", 0.5, 0.5, 0.529], ["N", 0.6667, 0.8333, 0.529], ["N", 0.5, 0.0, 0.529], ["N", 0.6667, 0.3333, 0.529], ["N", 0.8333, 0.6667, 0.529], ["N", 0.8333, 0.1667, 0.529], ["Ga", 0.0, 0.5, 0.4873], ["Ga", 0.1667, 0.8333, 0.4873], ["Ga", 0.0, 0.0, 0.4873], ["Ga", 0.1667, 0.3333, 0.4873], ["Ga", 0.3333, 0.6667, 0.4873], ["Ga", 0.3333, 0.1667, 0.4873], ["Ga", 0.5, 0.5, 0.4873], ["Ga", 0.6667, 0.8333, 0.4873], ["Ga", 0.5, 0.0, 0.4873], ["Ga", 0.6667, 0.3333, 0.4873], ["Ga", 0.8333, 0.6667, 0.4873], ["Ga", 0.8333, 0.1667, 0.4873], ["N", 0.1667, 0.6667, 0.4737], ["N", 0.3333, 1.0, 0.4737], ["N", 0.1667, 0.1667, 0.4737], ["N", 0.3333, 0.5, 0.4737], ["N", 0.5, 0.8333, 0.4737], ["N", 0.5, 0.3333, 0.4737], ["N", 0.6667, 0.6667, 0.4737], ["N", 0.8333, 1.0, 0.4737], ["N", 0.6667, 0.1667, 0.4737], ["N", 0.8333, 0.5, 0.4737], ["N", 0.0, 0.8333, 0.4737], ["N", 1.0, 0.3333, 0.4737], ["Ga", 0.1667, 0.6667, 0.432], ["Ga", 0.3333, 1.0, 0.432], ["Ga", 0.1667, 0.1667, 0.432], ["Ga", 0.3333, 0.5, 0.432], ["Ga", 0.5, 0.8333, 0.432], ["Ga", 0.5, 0.3333, 0.432], ["Ga", 0.6667, 0.6667, 0.432], ["Ga", 0.8333, 1.0, 0.432], ["Ga", 0.6667, 0.1667, 0.432], ["Ga", 0.8333, 0.5, 0.432], ["Ga", 0.0, 0.8333, 0.432], ["Ga", 1.0, 0.3333, 0.432], ["N", 0.0, 0.5, 0.4183], ["N", 0.1667, 0.8333, 0.4183], ["N", 0.0, 0.0, 0.4183], ["N", 0.1667, 0.3333, 0.4183], ["N", 0.3333, 0.6667, 0.4183], ["N", 0.3333, 0.1667, 0.4183], ["N", 0.5, 0.5, 0.4183], ["N", 0.6667, 0.8333, 0.4183], ["N", 0.5, 0.0, 0.4183], ["N", 0.6667, 0.3333, 0.4183], ["N", 0.8333, 0.6667, 0.4183], ["N", 0.8333, 0.1667, 0.4183], ["Ga", 0.0, 0.5, 0.3766], ["Ga", 0.1667, 0.8333, 0.3766], ["Ga", 0.0, 0.0, 0.3766], ["Ga", 0.1667, 0.3333, 0.3766], ["Ga", 0.3333, 0.6667, 0.3766], ["Ga", 0.3333, 0.1667, 0.3766], ["Ga", 0.5, 0.5, 0.3766], ["Ga", 0.6667, 0.8333, 0.3766], ["Ga", 0.5, 0.0, 0.3766], ["Ga", 0.6667, 0.3333, 0.3766], ["Ga", 0.8333, 0.6667, 0.3766], ["Ga", 0.8333, 0.1667, 0.3766], ["N", 0.1667, 0.6667, 0.363], ["N", 0.3333, 1.0, 0.363], ["N", 0.1667, 0.1667, 0.363], ["N", 0.3333, 0.5, 0.363], ["N", 0.5, 0.8333, 0.363], ["N", 0.5, 0.3333, 0.363], ["N", 0.6667, 0.6667, 0.363], ["N", 0.8333, 1.0, 0.363], ["N", 0.6667, 0.1667, 0.363], ["N", 0.8333, 0.5, 0.363], ["N", 0.0, 0.8333, 0.363], ["N", 1.0, 0.3333, 0.363], ["H", 0.3333, 1.0, 0.3412], ["H", 0.1667, 0.1667, 0.3412], ["H", 0.3333, 0.5, 0.3412], ["H", 0.5, 0.8333, 0.3412], ["H", 0.6667, 0.6667, 0.3412], ["H", 0.6667, 0.1667, 0.3412], ["H", 0.8333, 0.5, 0.3412], ["H", 0.0, 0.8333, 0.3412], ["H", 1.0, 0.3333, 0.3412], ["Ga", 0.0009, 0.5056, 0.9999], ["Ga", 0.1652, 0.8339, 0.0028], ["Ga", 0.0049, 0.0097, 0.9992], ["Ga", 0.1659, 0.3362, 0.9996], ["Ga", 0.3326, 0.6687, 0.0014], ["Ga", 0.3351, 0.1679, 0.999], ["Ga", 0.5028, 0.5025, 0.9964], ["Ga", 0.6615, 0.8315, 0.9989], ["Ga", 0.4973, 0.9995, 0.0035], ["Ga", 0.666, 0.3335, 0.0011], ["Ga", 0.8347, 0.6697, 0.0003], ["Ga", 0.8273, 0.1661, 0.0004], ["N", 0.164, 0.6671, 0.0153], ["N", 0.3305, 0.0004, 0.0148], ["N", 0.17, 0.1722, 0.0134], ["N", 0.3353, 0.4989, 0.0129], ["N", 0.5008, 0.8347, 0.0148], ["N", 0.5011, 0.3364, 0.0131], ["N", 0.6673, 0.6676, 0.0128], ["N", 0.8326, 0.0011, 0.0125], ["N", 0.6658, 0.1687, 0.0153], ["N", 0.8329, 0.5015, 0.0133], ["N", 0.9985, 0.8396, 0.0136], ["N", 0.9964, 0.3351, 0.0125], ["Ga", 0.1665, 0.6665, 0.0561], ["Ga", 0.3328, 0.0006, 0.0559], ["Ga", 0.1675, 0.1676, 0.055], ["Ga", 0.3343, 0.4992, 0.0546], ["Ga", 0.5005, 0.8331, 0.0558], ["Ga", 0.4998, 0.3342, 0.0546], ["Ga", 0.666, 0.6661, 0.0546], ["Ga", 0.833, 0.9996, 0.0546], ["Ga", 0.667, 0.1674, 0.0562], ["Ga", 0.8334, 0.5002, 0.0552], ["Ga", 0.9993, 0.8345, 0.0553], ["Ga", 0.9997, 0.3338, 0.0549], ["N", 0.0, 0.5, 0.069], ["N", 0.1667, 0.8333, 0.069], ["N", 0.0, 0.0, 0.069], ["N", 0.1667, 0.3333, 0.069], ["N", 0.3333, 0.6667, 0.069], ["N", 0.3333, 0.1667, 0.069], ["N", 0.5, 0.5, 0.069], ["N", 0.6667, 0.8333, 0.069], ["N", 0.5, 0.0, 0.069], ["N", 0.6667, 0.3333, 0.069], ["N", 0.8333, 0.6667, 0.069], ["N", 0.8333, 0.1667, 0.069], ["Ga", 0.0, 0.5, 0.1107], ["Ga", 0.1667, 0.8333, 0.1107], ["Ga", 0.0, 0.0, 0.1107], ["Ga", 0.1667, 0.3333, 0.1107], ["Ga", 0.3333, 0.6667, 0.1107], ["Ga", 0.3333, 0.1667, 0.1107], ["Ga", 0.5, 0.5, 0.1107], ["Ga", 0.6667, 0.8333, 0.1107], ["Ga", 0.5, 0.0, 0.1107], ["Ga", 0.6667, 0.3333, 0.1107], ["Ga", 0.8333, 0.6667, 0.1107], ["Ga", 0.8333, 0.1667, 0.1107], ["N", 0.1667, 0.6667, 0.1244], ["N", 0.3333, 1.0, 0.1244], ["N", 0.1667, 0.1667, 0.1244], ["N", 0.3333, 0.5, 0.1244], ["N", 0.5, 0.8333, 0.1244], ["N", 0.5, 0.3333, 0.1244], ["N", 0.6667, 0.6667, 0.1244], ["N", 0.8333, 1.0, 0.1244], ["N", 0.6667, 0.1667, 0.1244], ["N", 0.8333, 0.5, 0.1244], ["N", 0.0, 0.8333, 0.1244], ["N", 1.0, 0.3333, 0.1244], ["Ga", 0.1667, 0.6667, 0.1661], ["Ga", 0.3333, 1.0, 0.1661], ["Ga", 0.1667, 0.1667, 0.1661], ["Ga", 0.3333, 0.5, 0.1661], ["Ga", 0.5, 0.8333, 0.1661], ["Ga", 0.5, 0.3333, 0.1661], ["Ga", 0.6667, 0.6667, 0.1661], ["Ga", 0.8333, 1.0, 0.1661], ["Ga", 0.6667, 0.1667, 0.1661], ["Ga", 0.8333, 0.5, 0.1661], ["Ga", 0.0, 0.8333, 0.1661], ["Ga", 1.0, 0.3333, 0.1661], ["N", 0.0, 0.5, 0.1797], ["N", 0.1667, 0.8333, 0.1797], ["N", 0.0, 0.0, 0.1797], ["N", 0.1667, 0.3333, 0.1797], ["N", 0.3333, 0.6667, 0.1797], ["N", 0.3333, 0.1667, 0.1797], ["N", 0.5, 0.5, 0.1797], ["N", 0.6667, 0.8333, 0.1797], ["N", 0.5, 0.0, 0.1797], ["N", 0.6667, 0.3333, 0.1797], ["N", 0.8333, 0.6667, 0.1797], ["N", 0.8333, 0.1667, 0.1797], ["Ga", 0.0, 0.5, 0.2214], ["Ga", 0.1667, 0.8333, 0.2214], ["Ga", 0.0, 0.0, 0.2214], ["Ga", 0.1667, 0.3333, 0.2214], ["Ga", 0.3333, 0.6667, 0.2214], ["Ga", 0.3333, 0.1667, 0.2214], ["Ga", 0.5, 0.5, 0.2214], ["Ga", 0.6667, 0.8333, 0.2214], ["Ga", 0.5, 0.0, 0.2214], ["Ga", 0.6667, 0.3333, 0.2214], ["Ga", 0.8333, 0.6667, 0.2214], ["Ga", 0.8333, 0.1667, 0.2214], ["N", 0.1667, 0.6667, 0.2351], ["N", 0.3333, 1.0, 0.2351], ["N", 0.1667, 0.1667, 0.2351], ["N", 0.3333, 0.5, 0.2351], ["N", 0.5, 0.8333, 0.2351], ["N", 0.5, 0.3333, 0.2351], ["N", 0.6667, 0.6667, 0.2351], ["N", 0.8333, 1.0, 0.2351], ["N", 0.6667, 0.1667, 0.2351], ["N", 0.8333, 0.5, 0.2351], ["N", 0.0, 0.8333, 0.2351], ["N", 1.0, 0.3333, 0.2351], ["H", 0.3333, 1.0, 0.2568], ["H", 0.1667, 0.1667, 0.2568], ["H", 0.3333, 0.5, 0.2568], ["H", 0.5, 0.8333, 0.2568], ["H", 0.6667, 0.6667, 0.2568], ["H", 0.6667, 0.1667, 0.2568], ["H", 0.8333, 0.5, 0.2568], ["H", 0.0, 0.8333, 0.2568], ["H", 1.0, 0.3333, 0.2568], ["O", 0.6315, 0.5771, 0.8592], ["Mg", 0.1946, 0.649, 0.7616], ["Si", 0.2746, 0.3939, 0.7782], ["Si", 0.2657, 0.3304, 0.7157], ["O", 0.8286, 0.952, 0.6911], ["O", 0.6619, 0.8233, 0.6378], ["Mg", 0.6611, 0.6509, 0.6597], ["Mg", 0.5337, 0.167, 0.7517], ["O", 0.7485, 0.8331, 0.8599], ["O", 0.5362, 0.5048, 0.9576], ["O", 0.0048, 0.0966, 0.8645], ["O", 0.6723, 0.8203, 0.7875], ["O", 0.3013, 0.7963, 0.6765], ["O", 0.6808, 0.3374, 0.6363], ["O", 0.1578, 0.6735, 0.8622], ["Si", 0.0136, 0.6864, 0.9486], ["Mg", 0.6673, 0.1667, 0.6631], ["O", 0.2353, 0.9973, 0.9056], ["O", 0.3458, 0.1607, 0.9606], ["Mg", 0.5034, 0.3233, 0.9431], ["O", 0.4895, 0.2473, 0.7851], ["Mg", 0.4709, 0.8646, 0.8365], ["Si", 0.6206, 0.333, 0.8078], ["O", 0.0385, 0.6464, 0.6786], ["Mg", 0.0321, 0.8876, 0.9065], ["O", 0.3758, 0.7378, 0.7417], ["O", 0.0232, 0.5917, 0.7843], ["O", 0.2113, 0.2486, 0.9157], ["O", 0.5978, 0.1371, 0.9163], ["O", 0.0166, 0.5461, 0.96], ["O", 0.6309, 0.3601, 0.7362], ["O", 0.1739, 0.4596, 0.7774], ["O", 0.9719, 0.8137, 0.7004], ["O", 0.9734, 0.9741, 0.8154], ["O", 0.9093, 0.9343, 0.7544], ["Mg", 0.7737, 0.9131, 0.8219], ["O", 0.6691, 0.4989, 0.685], ["Mg", 0.1783, 0.1515, 0.6515], ["Si", 0.0119, 0.6984, 0.7098], ["Si", 0.6677, 0.8825, 0.7012], ["O", 0.4932, 0.4956, 0.6395], ["Mg", 0.8613, 0.5923, 0.7675], ["Si", 0.6399, 0.1516, 0.9504], ["Mg", 0.8512, 0.4901, 0.6557], ["O", 0.0444, 0.4308, 0.8874], ["Si", 0.0601, 0.0101, 0.8455], ["O", 0.2123, 0.0344, 0.6818], ["O", 0.2924, 0.4031, 0.866], ["Si", 0.3577, 0.1274, 0.6996], ["Mg", 0.0006, 0.0923, 0.7812], ["O", 0.7736, 0.1377, 0.961], ["Si", 0.7292, 0.432, 0.7083], ["O", 0.5011, 0.9928, 0.6358], ["O", 0.014, 0.059, 0.9604], ["O", 0.1185, 0.1961, 0.7214], ["Mg", 0.6356, 0.4041, 0.8727], ["O", 0.147, 0.8269, 0.9633], ["Si", 0.7155, 0.12, 0.7971], ["Mg", 0.0938, 0.2801, 0.8833], ["Mg", 0.1698, 0.519, 0.9419], ["Mg", 0.8397, 0.9894, 0.8883], ["O", 0.415, 0.4594, 0.798], ["O", 0.7095, 0.4885, 0.7953], ["O", 0.1327, 0.3345, 0.9599], ["Mg", 0.1538, 0.6601, 0.8182], ["O", 0.3709, 0.0502, 0.7278], ["Si", 0.0041, 0.5131, 0.8644], ["Mg", 0.3076, 0.1774, 0.8871], ["Mg", 0.8447, 0.6913, 0.8588], ["O", 0.3728, 0.283, 0.7022], ["Mg", 0.4251, 0.6248, 0.719], ["Mg", 0.3917, 0.4513, 0.9077], ["Mg", 0.5226, 0.3372, 0.6563], ["O", 0.4854, 0.1578, 0.6786], ["O", 0.3057, 0.6557, 0.6379], ["O", 0.471, 0.6914, 0.8553], ["Mg", 0.3166, 0.9829, 0.9428], ["O", 0.4899, 0.3387, 0.9015], ["Mg", 0.5026, 0.8421, 0.7738], ["O", 0.4547, 0.9651, 0.869], ["Mg", 0.2668, 0.5678, 0.8744], ["Mg", 0.5641, 0.4622, 0.7649], ["Mg", 0.7081, 0.6936, 0.9389], ["Mg", 0.8333, 0.9988, 0.6505], ["Mg", 0.3161, 0.4872, 0.6542], ["O", 0.393, 0.868, 0.9183], ["O", 0.8547, 0.8642, 0.9167], ["O", 0.3442, 0.7751, 0.8033], ["O", 0.2878, 0.4617, 0.6963], ["Si", 0.7474, 0.8117, 0.7584], ["O", 0.1384, 0.7449, 0.7316], ["Si", 0.5289, 0.9808, 0.8997], ["O", 0.0235, 0.462, 0.8331], ["O", 0.6542, 0.8454, 0.7353], ["O", 0.0371, 0.7135, 0.9151], ["O", 0.1686, 0.8223, 0.6358], ["Si", 0.084, 0.1969, 0.9389], ["O", 0.8123, 0.152, 0.6387], ["O", 0.6039, 0.0556, 0.771], ["Mg", 0.8077, 0.9886, 0.9417], ["O", 0.3546, 0.4219, 0.7456], ["O", 0.8586, 0.5208, 0.8669], ["Si", 0.1724, 0.6874, 0.6535], ["O", 0.8373, 0.6674, 0.6395], ["O", 0.5004, 0.0217, 0.9645], ["O", 0.5348, 0.317, 0.8369], ["O", 0.5614, 0.7222, 0.6881], ["O", 0.7254, 0.2679, 0.8077], ["O", 0.0024, 0.9906, 0.6379], ["O", 0.6591, 0.3018, 0.9608], ["O", 0.2297, 0.105, 0.8441], ["O", 0.5997, 0.9729, 0.6902], ["Mg", 0.4596, 0.735, 0.9342], ["O", 0.0199, 0.8628, 0.8621], ["Si", 0.6059, 0.7029, 0.873], ["Mg", 0.0046, 0.8288, 0.6577], ["O", 0.1966, 0.2293, 0.7861], ["O", 0.0403, 0.544, 0.636], ["Mg", 0.9777, 0.391, 0.7953], ["O", 0.5747, 0.6594, 0.906], ["O", 0.876, 0.5616, 0.7245], ["O", 0.9527, 0.1571, 0.9174], ["O", 0.6535, 0.8194, 0.9598], ["O", 0.3211, 0.6642, 0.9641], ["O", 0.3082, 0.5677, 0.9133], ["Mg", 0.344, 0.0012, 0.6517], ["Mg", 0.3363, 0.2151, 0.8121], ["Mg", 0.9924, 0.9906, 0.7154], ["O", 0.6542, 0.9468, 0.9024], ["O", 0.6622, 0.0064, 0.8228], ["O", 0.8796, 0.1772, 0.7891], ["Mg", 0.4908, 0.8332, 0.657], ["O", 0.1768, 0.3154, 0.638], ["O", 0.7211, 0.6558, 0.7541], ["Mg", 0.4443, 0.4954, 0.8387], ["Mg", 0.2423, 0.8392, 0.8886], ["Mg", 0.332, 0.8552, 0.7166], ["O", 0.865, 0.6734, 0.9602], ["O", 0.3476, 0.1718, 0.6345], ["O", 0.7811, 0.3446, 0.6895]]}, "definitions": "The barrier for holes is the channel's valence edge less the insulator's, and that for electrons is the insulator's conduction edge less the channel's. By our own rule, the glass's valence edge passes over one filled level for every 20 anions, which in oxides usually puts it 0.2 to 0.7 eV under the highest, and with nitrogen can put it further. Its conduction edge passes over up to as many empty levels that are spread over fewer than ten atoms.", "run_times": ["r²SCAN and HSE06 on the channel's crystal (4 atoms): 11 s on 16 vCPUs (Intel Xeon).", "melt, quench and vibrations of the glass with PET-MAD, 6 runs (124 atoms): 2,793 to 3,827 s each on 4 vCPUs (AMD EPYC).", "r²SCAN relaxation of the glass in the DFT code, 6 runs (124 atoms): 147 to 289 s each on 16 vCPUs (AMD EPYC, Intel Xeon).", "levels of the glass in the DFT code, once with HSE06 and twice with dielectric-dependent PBE0, 6 runs (124 atoms): 283 to 440 s each on 16 vCPUs (AMD EPYC, Intel Xeon).", "melt and quench of the insulator on the channel with PET-MAD, 10 runs (308 atoms): 787 to 2,483 s each on 16 vCPUs (AMD EPYC, Intel Xeon).", "r²SCAN relaxation of the stack in the DFT code, 10 runs (398 atoms): 310 to 1,416 s each on 16 vCPUs (AMD EPYC, Intel Xeon)."]}